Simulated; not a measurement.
{"formula": "Ba2PdPt3Zn4", "space_group": "P-4m2", "property": "Bader charges", "method": {"name": "r²SCAN, with Bader's analysis of the density", "program": "our DFT code", "known_error": "In our tests on over 100 crystals, our DFT code's and VASP's mean charges of an element differed by 0.01 e in the median, and by about 0.3 e at most, in perchlorates, where our DFT code's match a calculation with all the electrons."}, "notes": ["Sites are numbered by element in the order of the structure's list, and are given only where an element's atoms differ by 0.05 e or more.", "A Bader charge is not an oxidation state: in a salt it's usually smaller, and in an alloy it also counts how the atoms share the space.", "Our own script averages the atoms' charges, and gives any maximum of the density on a bond between two like atoms of a non-metal or metalloid to those atoms.", "Electrons between the atoms, as in an electride, count as an atom's unless the density has a maximum there.", "The values leave out spin–orbit coupling."], "structure": {"cell": {"a": 4.456, "c": 10.412}, "sites": [["Ba", "2g", 0, 0.5, 0.2455], ["Pd", "1a", 0, 0, 0], ["Pt", "1b", 0.5, 0.5, 0], ["Pt", "2g", 0, 0.5, 0.6271], ["Zn", "1c", 0.5, 0.5, 0.5], ["Zn", "1d", 0, 0, 0.5], ["Zn", "2g", 0, 0.5, 0.8766]], "relaxed_in": "r²SCAN", "starting_structure": "a calculated one from the Alexandria database"}, "values": {"mean_charges_e": {"Ba": 1.31, "Pd": -0.51, "Pt": -1.15, "Zn": 0.33}, "charges_of_unlike_sites_e": {"Pt1": -0.98, "Pt2": -1.24, "Zn1": 0.37, "Zn2": 0.36, "Zn3": 0.3}, "mean_basin_volumes_Å3": {"Ba": 24.2, "Pd": 20.9, "Pt": 26.5, "Zn": 14.5}}, "ground_state": {"method": "r²SCAN", "program": "our DFT code", "energy_above_hull_meV_per_atom": 19, "magnetic_order": "none"}, "run_times": {"this_property": ["Our DFT code, r²SCAN single point with Bader charges (10 atoms, 432 k-points): 50 s on 4 vCPUs (AMD EPYC)."]}}